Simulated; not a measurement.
{"material": "amorphous Si₇₉N₁₁H₁₀ at 2.283 g/cm³", "nominal_atomic_percent": {"H": 10.0, "N": 11.0, "Si": 79.0}, "how_its_cells_were_made": "Learned potentials (NEPs) cooled 6 melts of about 105 atoms (starting temperature 2500 to 3100 K) at 5.6 to 380 K/ps, at the stated density. Of several coolings of each, the amorphous one of lowest energy was annealed by the learned potential PET-MAD. The amorphous ones were 5 from NEP89 and 1 from the NEP fitted to PBEsol. VASP, in r²SCAN+rVV10 without spin, then relaxed each glass's atoms at 0 K. Springs hindered gas molecules from forming while it was hot. The density is an input. So fast a quench leaves far more dangling bonds than a real film has, and the composition may really crystallise or unmix.", "cell": "Number 3 of 6. One cell's values scatter about the glass's.", "atoms_in_the_cell": {"H": 10, "N": 12, "Si": 83}, "structure": {"method": "A learned potential's quench, last relaxed in r²SCAN+rVV10 by our DFT code.", "cubic_cell_side_angstrom": 12.221, "positions_angstrom": {"H": [[6.69, 11.91, 4.29], [7.69, 12.0, 2.13], [7.15, 1.38, 7.15], [9.11, 10.26, 1.55], [7.92, 6.28, 4.45], [8.04, 0.98, 9.06], [4.53, 0.01, 1.62], [6.56, 2.9, 8.95], [6.25, 9.04, 10.6], [5.73, 1.27, 2.58]], "N": [[1.9, 1.42, 7.19], [6.52, 0.65, 6.81], [3.22, 9.64, 9.63], [6.08, 3.08, 4.31], [7.31, 4.46, 6.52], [3.39, 9.5, 1.82], [10.59, 2.38, 10.49], [9.35, 1.65, 0.57], [8.04, 2.84, 2.23], [0.94, 10.98, 6.8], [4.94, 2.95, 6.74], [4.45, 0.73, 4.9]], "Si": [[5.76, 0.92, 10.94], [10.44, 11.41, 8.4], [3.6, 9.04, 7.98], [9.16, 10.75, 6.56], [9.27, 3.55, 10.33], [1.87, 7.91, 4.05], [3.13, 8.65, 11.09], [11.7, 6.1, 1.77], [11.71, 3.73, 4.6], [2.55, 5.49, 0.46], [7.33, 3.91, 3.39], [11.0, 1.26, 7.51], [9.06, 8.44, 6.45], [5.77, 4.66, 11.35], [1.0, 1.85, 2.37], [11.92, 8.57, 4.48], [3.27, 11.66, 4.6], [11.76, 10.82, 3.8], [9.53, 3.22, 1.37], [12.22, 8.05, 8.44], [7.18, 5.47, 7.99], [3.19, 0.49, 7.94], [7.69, 1.46, 1.15], [9.24, 5.05, 12.13], [10.67, 5.18, 6.51], [10.11, 2.06, 5.47], [2.21, 11.08, 9.62], [7.3, 6.42, 11.88], [4.03, 3.54, 8.13], [4.47, 11.78, 0.2], [0.22, 0.34, 0.62], [9.78, 11.94, 4.61], [4.81, 5.48, 9.19], [0.3, 10.42, 8.34], [11.92, 2.47, 9.33], [7.78, 11.28, 3.5], [0.22, 4.36, 8.03], [1.92, 3.98, 4.81], [4.95, 1.89, 3.68], [11.42, 5.78, 11.7], [1.43, 6.27, 8.8], [3.89, 1.9, 9.73], [5.72, 9.35, 7.02], [7.38, 11.96, 9.62], [4.95, 1.21, 6.51], [1.85, 9.13, 0.95], [10.42, 7.65, 2.89], [2.0, 3.16, 7.03], [7.31, 7.82, 7.87], [1.73, 2.24, 10.68], [9.47, 5.34, 8.76], [5.8, 5.71, 2.6], [9.48, 8.96, 11.07], [0.79, 3.98, 12.16], [6.98, 2.91, 10.39], [5.8, 4.06, 5.74], [10.1, 9.21, 1.12], [4.43, 4.38, 1.21], [12.09, 10.42, 1.48], [3.53, 9.53, 3.57], [8.59, 7.61, 4.31], [1.57, 7.02, 1.9], [4.62, 9.33, 0.56], [8.7, 4.08, 5.5], [10.67, 7.2, 9.97], [7.12, 9.0, 3.29], [0.66, 0.47, 6.4], [11.16, 7.53, 6.45], [3.09, 3.0, 2.8], [2.64, 10.68, 6.64], [4.95, 6.12, 4.76], [5.35, 8.53, 4.77], [9.46, 11.29, 10.5], [7.43, 8.15, 10.26], [2.72, 6.17, 5.32], [7.02, 11.29, 7.38], [2.19, 0.07, 11.62], [2.93, 6.38, 10.57], [11.68, 3.74, 2.18], [1.13, 0.29, 4.14], [3.34, 6.71, 7.56], [10.44, 1.02, 11.61], [6.34, 7.76, 1.42]]}}, "density": {"method": "It's an input.", "g_per_cm3": 2.28}, "pressure": {"method": "The static pressure at that density, in r²SCAN+rVV10 by our DFT code.", "known_error": "It was within 1.5 GPa of VASP's in 19 films. It depends on the quench, and isn't a prediction of a deposited film's stress.", "gpa": -1.1}, "thermal_conductivity": {"method": "Calculated by the harmonic theory of Allen and Feldman, in r²SCAN+rVV10 without spin, by our plane-wave PAW DFT code. That relaxed the cell's atoms again at its volume, to 0.003 eV/Å, and found its force constants by perturbation theory, at 500 eV and the k-point (¼, ¼, ¼). They were interpolated to 4×4×4 wavevectors. The long-ranged forces of the Born charges are left out in this cell, where the filled and empty levels at that k-point, which may be a defect's, lie within 0.5 eV, and the levels there are smeared by 0.05 eV. A mode's diffusivity sums its couplings to the others by the heat flux, and we gave that sum's delta function a Gaussian's standard deviation of 1.2 meV, which is four spacings of the lower half of the modes. The modes have Bose–Einstein statistics, and the structure is frozen at every temperature. Anharmonicity, the long free paths of sound waves, any electrons' heat and a film's interfaces are left out.", "known_error": "It failed its check, and can read far too low. For 17 films of silicon nitride, silicon and carbon at room temperature, it gave a median 0.7 of the measured value, and 0.4 to 1.0 for eight in ten. It told them apart no better than one constant does. Hydrogenated silicon came out at a third of the measured value, and a bulk diamond-like carbon at under a tenth. Three carbon films read 0.8 to 1.5 at room temperature, and 0.4 to 0.9 at 100 K.", "cautions": ["Some of these results are doubtful; see the notes after them."], "at_300_k_w_per_m_k": 0.712, "along_x_y_and_z_at_300_k_w_per_m_k": [0.665, 0.762, 0.709], "by_temperature_w_per_m_k": {"100 K": 0.422, "150 K": 0.56, "200 K": 0.638, "250 K": 0.684, "300 K": 0.712, "400 K": 0.744, "500 K": 0.76, "600 K": 0.769}, "notes_on_the_results": {"cautions": ["In this cell, halving or doubling the Gaussian changes the value at 100 K by 14%."]}}, "run_times": ["r²SCAN+rVV10 relaxation, perturbation theory and Allen–Feldman sums in our DFT code (105 atoms): 732 s on 16 vCPUs (AMD EPYC)."]}